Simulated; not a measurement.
{"formula": "Cs2LiBiF6", "space_group": "Fm-3m", "property": "effective masses", "method": {"name": "r²SCAN without spin–orbit coupling or phonons, as the bare bands' conductivity masses, averaged over each edge's carriers at 300 K", "program": "The DFT code and BoltzTraP2 26.3.1"}, "notes": ["The distance to the next band is the least at one k-point, among the states within 0.1 eV of the edge.", "Spin–orbit coupling on its heavy atoms can change the masses markedly.", "The remaining notes are on the crystal's structure and ground state.", "Without spin–orbit coupling, the gap in r²SCAN of a compound of Pb, Bi or Po can be far wider than the real one, as it is in PbTe and Bi₂Te₃.", "With spin–orbit coupling a gap in r²SCAN is usually too narrow, so it needn't be nearer the real one than the gap without."], "caution": "Some of these results are doubtful; see the notes after them.", "structure": {"cell": {"a": 8.901}, "sites": [["Cs", "8c", 0.25, 0.25, 0.25], ["Li", "4a", 0, 0, 0], ["Bi", "4b", 0.5, 0.5, 0.5], ["F", "24e", 0.244, 0, 0]], "relaxed_in": "r²SCAN", "starting_structure": "a calculated one from the Materials Project"}, "values": {"electron_mass_mₑ": 1.3, "electron_density_of_states_mass_mₑ": 2.7, "effective_density_of_conduction_states_at_300_K_per_cm3": 1.1e+20, "conduction_bottom_at": "Γ", "distance_to_the_next_conduction_band_eV": 0.0, "hole_mass_mₑ": 3.4, "hole_density_of_states_mass_mₑ": 9.7, "effective_density_of_valence_states_at_300_K_per_cm3": 7.5e+20, "valence_top_at": "X", "distance_to_the_next_valence_band_eV": 1.65}, "ground_state": {"method": "r²SCAN", "program": "dft", "energy_above_hull_meV_per_atom": 32, "magnetic_order": "none"}, "notes_on_the_results": {"notes": ["Three bands meet at the conduction bottom, to within 5 meV."], "on_the_method": {"known_error": "We have no test on bands as narrow as its holes', whose masses depend strongly on the functional, and whose real carriers often hop as small polarons."}}, "run_times": {"this_property": ["r²SCAN single point with band energies, 3 runs (10 atoms, 4×4×4 k-mesh): from 6 s (bands at 20 k-points) to 10 s (bands at 121 k-points) on 4 vCPUs (AMD EPYC), summing to 24 s.", "r²SCAN single point with band energies, 2 runs (10 atoms, 4×4×4 k-mesh, bands at 320 k-points): 9 to 13 s each on 16 vCPUs (AMD EPYC).", "BoltzTraP2, band interpolation and Boltzmann transport (10 atoms, 4 bands, 200 irreducible k-points): 4 s on 4 vCPUs (AMD EPYC).", "Together these used 7.7 vCPU-minutes."]}}